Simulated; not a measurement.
{"formula": "BaAsSe3", "space_group": "P2_1/c", "property": "point defect", "of": {"defect": "I on Se's site", "site": ["Se", "4e", 0.3602, 0.5047, 0.2722]}, "method": {"name": "HSE06 supercell at one k-point, with the atoms held where r²SCAN+rVV10 left them after a search in PBEsol, and corrected for its size", "program": "VASP 6.6.1, with our DFT code for the band gap and the permittivities, and pydefect 0.10.1 for the correction"}, "notes": ["Only the nearest neighbours are listed, so longer bonds may be left out.", "The remaining notes are on the crystal's structure and ground state.", "The gap in r²SCAN+rVV10 is typically 20 to 30% too narrow, by our tests."], "caution": "Some of these results are doubtful; see the notes after them.", "structure": {"cell": {"a": 7.187, "b": 8.158, "c": 12.392, "beta": 124.15}, "sites": [["Ba", "4e", 0.207, 0.1025, 0.2495], ["As", "4e", 0.1257, 0.614, 0.067], ["Se", "4e", 0.1269, 0.1938, 0.9536], ["Se", "4e", 0.2936, 0.7083, 0.965], ["Se", "4e", 0.3602, 0.5047, 0.2722]], "relaxed_in": "r²SCAN+rVV10", "starting_structure": "a calculated one from the Alexandria database"}, "values": {"host_band_gap_eV": 2.42, "stable_charges": [1, 0, -1], "transition_levels": [{"charges": "+1/0", "above_valence_band_eV": 1.37, "below_conduction_band_eV": 1.05}, {"charges": "0/-1", "above_valence_band_eV": 1.41, "below_conduction_band_eV": 1.01}]}, "ground_state": {"method": "r²SCAN+rVV10", "program": "our DFT code", "energy_above_hull_meV_per_atom": 11, "magnetic_order": "none"}, "notes_on_the_results": {"notes": ["Charges from +1 to −1 were calculated, in a supercell of 60 atoms whose images lie 10.9 Å apart. There, at one mean-value k-point, away from Γ, VASP relaxed twelve defect structures with PBEsol, and then, with r²SCAN+rVV10, the best at each charge that the defect held. A relaxation stops, often at its first step in the second functional, once it is predicted to gain under 4 meV more in the first or 8 meV in the second, and that gain is counted. One that runs out of steps may have up to 50 meV left. The size correction (after Kumagai and Oba) uses a static permittivity of 9.6 to 11.0 by axis. Of three sites it is on the one that is lowest at a charge of +1, by 0.07 and 0.11 eV in PBEsol. Its other charges were started only there, and on another site its levels may differ.", "VASP then ran HSE06 on three of the defect's structures and on the perfect cell, with the atoms held. Those are the states that were stable in r²SCAN or might become so, and the hybrid hasn't tested any other charge. The valence-band top is the perfect cell's highest level, moved by r²SCAN's step from its k-point to the true top, and the gap of 2.4 eV is HSE06's by our DFT code.", "As the Fermi level rises through the gap, the defect's charge goes from +1 to 0, then −1. (+1/0) lies 1.37 eV above the valence-band top and 1.05 eV below the conduction-band bottom. (0/−1) lies 1.41 eV above the valence-band top and 1.01 eV below the conduction-band bottom.", "Counting from the valence-band top, the study from r²SCAN+rVV10's energies, in the same gap, has (+1/0) at 1.27 eV; (0/−1) at 1.40 eV.", "At a charge of +1, it has 1 As at 2.67 Å, where Se had 1 As at 2.30 Å. At a charge of 0, with one unpaired electron and 78% of the atoms' spin on one I, one As and two Se, it has 1 As at 2.89 Å, 2 Se at 3.45 to 3.50 Å and 1 Ba at 3.46 Å, where Se had 1 As at 2.30 Å, 1 Ba at 3.42 Å and 1 Se at 3.67 Å, and lies 0.4 Å off the site. At a charge of −1, it has 1 As at 3.15 Å, 4 Se at 3.29 to 3.46 Å and 3 Ba at 3.38 to 3.79 Å, where Se had 1 As at 2.30 Å, 2 Ba at 3.37 to 3.42 Å and 1 Se at 3.56 Å, and lies 0.7 Å off the site.", "The charge 0 is stable by only 0.02 eV, which is within this method's error, so it may not be stable at all. HSE06 often makes so wide a gap too narrow, by a few tenths of an eV or, in the widest, by over 2 eV, so levels may lie further from one edge or both than is given, and one just inside the true gap may be missed."], "on_the_method": {"known_error": "Twenty donors' levels were 0.13 eV from measured ones on average, but the eight deeper than 0.1 eV were 0.3 off and the worst 1.2."}}, "run_times": {"this_property": ["Our DFT code, r²SCAN single point (20 atoms, 24 k-points): 21 s on 4 vCPUs (AMD EPYC).", "Our DFT code, r²SCAN single point (20 atoms, 72 k-points): 15 s on 16 vCPUs (AMD EPYC).", "Our DFT code, r²SCAN single point with band energies, 4 runs (20 atoms): from 12 s (36 k-points, bands at 4 k-points) to 21 s (24 k-points, bands at 36 k-points) on 16 vCPUs (AMD EPYC), summing to 71 s.", "Our DFT code, HSE06 single point with band energies (20 atoms, 24 k-points, bands at 5 k-points): 5.6 min on 32 vCPUs (AMD EPYC).", "Our DFT code, r²SCAN DFPT Γ-point phonons, permittivity and Born charges with their ground state (20 atoms, 24 k-points, further k-points of its own for the field's response): 2.4 min on 16 vCPUs (AMD EPYC).", "pydefect, finite-size charge corrections, 13 runs: 2 to 3 s each on 4 vCPUs (AMD EPYC), summing to 30 s.", "Its runs, timed or not, include those on the perfect crystal, and the semilocal search for the defect's structures."]}}